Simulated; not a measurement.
{"formula": "ScRu6Ga5", "space_group": "Immm", "property": "electric field gradients and quadrupole couplings", "method": {"name": "r²SCAN", "program": "dft", "known_error": "In our tests on 74 crystals, none a known magnet or with a U, 83 quadrupole couplings lay typically 10% from the measured ones, but small ones can be far off, and in four salts with nearly degenerate d orbitals Fe's Mössbauer splittings were mostly 1.6 to 3 times too large."}, "notes": ["The gradients are for atoms at rest. Vzz is the tensor's principal value of largest size. A coupling is the size of eQVzz/h, for the isotope's tabulated quadrupole moment Q (Stone, IAEA, INDC(NDS)-0833, 2021). A site's number counts its element's sites in the structure's order.", "The gradients are those of the magnetic state, whose order, uneven filling of the orbitals or slight distortion can give a site a gradient or an asymmetry that the structure's symmetry forbids. Where it makes a site's atoms differ, the largest is given. An NQR line leaves out the hyperfine field of that order, which would split it."], "caution": "Some of these results are doubtful; see the notes after them.", "structure": {"cell": {"a": 4.301, "b": 6.064, "c": 12.837}, "sites": [["Sc", "2a", 0, 0, 0], ["Ru", "4h", 0, 0.2322, 0.5], ["Ru", "8l", 0, 0.2606, 0.1736], ["Ga", "2d", 0.5, 0, 0.5], ["Ga", "4i", 0, 0, 0.3311], ["Ga", "4j", 0.5, 0, 0.1571]], "relaxed_in": "r²SCAN", "starting_structure": "a guess, made by putting other elements into another crystal's structure, and relaxing or resizing it with learned potentials"}, "values": {"sites": {"Sc": {"Vzz_1e21_V_per_m2": 0.32, "asymmetry": 0.48, "isotope": "45Sc", "quadrupole_coupling_size_MHz": 1.69, "highest_NQR_line_MHz": 0.354}, "Ru1": {"Vzz_1e21_V_per_m2": -1.85, "asymmetry": 0.68, "isotope": "101Ru", "quadrupole_coupling_size_MHz": 20.6, "highest_NQR_line_MHz": 5.74}, "Ru2": {"Vzz_1e21_V_per_m2": 0.68, "asymmetry": 0.19, "isotope": "101Ru", "quadrupole_coupling_size_MHz": 7.6, "highest_NQR_line_MHz": 2.26}, "Ga1": {"Vzz_1e21_V_per_m2": 3.09, "asymmetry": 0.92, "Vzz_axis": "along c", "isotope": "69Ga", "quadrupole_coupling_size_MHz": 12.8, "highest_NQR_line_MHz": 7.24}, "Ga2": {"Vzz_1e21_V_per_m2": -0.64, "asymmetry": 0.39, "Vzz_axis": "along c", "isotope": "69Ga", "quadrupole_coupling_size_MHz": 2.64, "highest_NQR_line_MHz": 1.35}, "Ga3": {"Vzz_1e21_V_per_m2": -1.89, "asymmetry": 0.98, "isotope": "69Ga", "quadrupole_coupling_size_MHz": 7.81, "highest_NQR_line_MHz": 4.49}}}, "ground_state": {"method": "r²SCAN", "program": "dft", "energy_above_hull_meV_per_atom": 0, "magnetic_order": "ferromagnetic", "kind_of_order_is_decided_in_this_method": false}, "notes_on_the_results": {"notes": ["By Löwdin's projections, Ga1's p orbital along the axis of Vzz holds 0.71 electrons, and the two across it 0.76 each on average; Ga2's p orbital along the axis of Vzz holds 0.75 electrons, and the two across it 0.73 each on average; Ga3's p orbital along the axis of Vzz holds 0.77 electrons, and the two across it 0.74 each on average. These counts move charge from anions to cations, so they compare only between sites with like neighbours, and to about 0.03 electron. In our tests an imbalance of under 0.2 electron followed the gradient poorly.", "At Sc, Ru1 and Ru2, a coarser mesh of k-points may change the gradient by up to a quarter, or by 0.04 × 10²¹ V/m² where it is small.", "Where the asymmetry is near 1, Vzz's sign and axis say little.", "The remaining notes are on the crystal's structure and ground state.", "Learned potentials relaxed some other structures of this formula and put them higher, and DFT didn't calculate them, so one may still be lower.", "The magnetic order is undecided, since the lowest states are too close to rank with confidence. DFT often gives a metal weak moments that the real one lacks, so this one's may not be real.", "The ground state leaves out spin–orbit coupling, which is strong on Ru, and can change or remove the moments, and with them the order and any gap."]}, "run_times": {"this_property": ["r²SCAN single point with electric field gradients, 2 runs (12 atoms, spin-polarised): 35 s (540 k-points) and 45 s (1,125 k-points) on 16 vCPUs.", "r²SCAN single point (12 atoms, 540 k-points, spin-polarised): 66 s on 16 vCPUs (Intel Xeon).", "Together these used 39 vCPU-minutes."]}}